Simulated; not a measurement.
{"formula": "Ag3UCl8", "space_group": "C222", "property": "orbital make-up of the electronic states", "method": {"name": "r²SCAN+U (U = 1 eV on uranium), with Löwdin's projections of the states", "program": "dft", "known_error": "We haven't tested it with a U on an f shell, and without a U another choice of orbitals often changes a share by 10 to 60% of itself, and typically moves a centre by 0.1 eV, or by 0.3 for an early metal's d and 0.7 for a metal's p."}, "notes": ["The DFT code projects the states on free atoms' orbitals, made orthogonal by Löwdin's method, and our own script averages over energy, so counts and shares are approximate.", "A shell's centre is the mean energy of the middle 80% of its filled states, over all its element's atoms, and its marks are the means around their 10% and 90% points. Its count includes its share of the bonds, so a formally empty shell has one too.", "Energies are from the valence-band top, and states are counted down to −12 eV, or −17 for U 6d and Cl 3p. A shell may have gaps between its marks, so its centre is a mean and needn't be a level. Weight in a distant band can pull a mark far out, and the centre too.", "The U lowers the filled states of the shell that it acts on and raises the empty ones, so these figures depend on its size.", "In reality the 5f states of U are much changed by spin–orbit coupling and by correlation, which are left out, so their figures are only a rough guide.", "The shares of the highest filled and the lowest empty state are means over any states that are degenerate with them. Those within 0.3 eV can differ, since a flatter band nearby can outweigh that state.", "The rest of the states lies in shells that aren't named, such as most elements' outer s, or in no orbital, as between the atoms. Most metals' empty p shells aren't projected on, so their neighbours' counts and shares take in part of that weight.", "The d shell of U is wide enough to take in part of the neighbours' states, so its weight in the filled states can be too high.", "The remaining notes are on the crystal's structure and ground state.", "The ground state's moments on uranium are the spins alone, without the orbital moments that spin–orbit coupling brings. The real moments on uranium, and their order, may be quite different, or they may vanish.", "In our tests on UO₂, CeO₂ and CeF₃, the gap in r²SCAN+U was about 1 to 3 eV too narrow (against the measured gaps in Chen and Kaltsoyannis, J. Phys. Chem. C 126, 11426, 2022; Lukens et al., Chemical Science, 2023; and Itoh et al., Journal of Luminescence, 2009).", "With spin–orbit coupling a gap in r²SCAN+U is usually too narrow, so it needn't be nearer the real one than the gap without.", "r²SCAN+U can choose the wrong magnetic order, or give one to a crystal that really has none."], "caution": "The crystal's structure or ground state is in some doubt; see the notes after the results.", "values": {"filled_shells": {"Ag 4d": {"electrons_per_atom": 9.9, "centre_eV": -1.96, "lower_mark_eV": -3.6, "upper_mark_eV": -0.6}, "U 6d": {"electrons_per_atom": 2.4, "centre_eV": null, "lower_mark_eV": null, "upper_mark_eV": -2.3}, "U 5f": {"electrons_per_atom": 2.6, "centre_eV": -1.72, "lower_mark_eV": -2.9, "upper_mark_eV": -1.0}, "Cl 3p": {"electrons_per_atom": 5.3, "centre_eV": -2.61, "lower_mark_eV": -4.1, "upper_mark_eV": -0.9}}, "shares_within_0.3_eV_of_the_valence_band_top_percent": {"Ag 4d": 48, "Cl 3p": 42, "U 5f": 2, "U 6d": 1, "the rest": 7}, "shares_within_0.3_eV_of_the_conduction_band_bottom_percent": {"U 5f": 74, "Cl 3p": 22, "Ag 4d": 1, "the rest": 3}, "shares_of_the_highest_filled_state_percent": {"Ag 4d": 45, "Cl 3p": 42, "U 5f": 4, "the rest": 9}, "shares_of_the_lowest_empty_state_percent": {"U 5f": 73, "Cl 3p": 19, "Ag 4d": 3, "the rest": 5}}, "structure": {"cell": {"a": 9.094, "b": 8.599, "c": 8.786}, "sites": [["Ag", "2a", 0, 0, 0], ["Ag", "4k", 0.25, 0.25, 0.8763], ["U", "2d", 0, 0, 0.5], ["Cl", "4g", 0, 0.284, 0], ["Cl", "4h", 0, 0.2884, 0.5], ["Cl", "8l", 0.2004, -0.0027, 0.7073]], "relaxed_in": "r²SCAN+U (U = 1 eV on uranium)", "starting_structure": "a calculated one from the Alexandria database"}, "ground_state": {"method": "r²SCAN+U", "program": "dft", "energy_above_hull_meV_per_atom": 46, "magnetic_order": "antiferromagnetic", "kind_of_order_is_decided_in_this_method": false}, "notes_on_the_results": {"notes": ["Part of U 6d lies far down, among the s bands, which pull its lower mark down to −15.0 eV, and can pull its centre too, which comes out at −5.73 eV, so neither is given as a value.", "The remaining notes are on the crystal's structure and ground state.", "The magnetic order is undecided, since the lowest states are too close to rank with confidence.", "The electrons with a U may settle in several states, and this is the lowest that a search found in this cell."]}, "run_times": {"this_property": ["r²SCAN+U single point with density of states (24 atoms, 36 k-points, 315-point k-mesh for the density of states, spin-polarised): 11 min on 16 vCPUs (Intel Xeon)."]}}